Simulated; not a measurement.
{"formula": "Ti4In2BN", "space_group": "P-3m1", "property": "relaxed structure and formation energy", "method": {"name": "r²SCAN", "program": "dft", "known_error": "On alloys and other crystals with few anions or none in our tests, it missed measured formation enthalpies by 0.05 eV per atom and volumes by 1.5% on average. Its competing phases and elements may have used any of our builds. Put on one zero, their energies agreed within 0.13 meV per atom in nine of ten, but about one magnetic run in fifty ended in another state."}, "notes": ["A learned potential took the relaxation's first steps, and DFT finished it. No distortion of lower symmetry was looked for, except any that an order of spins or orbitals brings, so the crystal may be unstable against one.", "The hull is built from a list of measured and predicted phases of these elements, in the same method. Most of those were relaxed by a learned potential and then loosely by DFT, which in a few left the potential's cell as it was.", "In our tests the cohesive energies of 22 transition metals missed by 0.4 eV per atom on average, and a compound carries its elements' errors in proportion.", "The states at the Fermi level are averaged over about 0.1 eV.", "A label such as Ti1 counts that element's sites, in the structure's order.", "Our list of phases has no other structure of this formula, so none was compared."], "values": {"formation_energy_eV_per_atom": -0.833, "energy_above_hull_meV_per_atom": 67, "cohesive_energy_eV_per_atom": 5.15, "band_gap_eV": 0.0, "states_at_fermi_level_per_eV_per_atom": 0.53, "unenhanced_sommerfeld_coefficient_mJ_per_K2_per_mol_of_atoms": 1.24, "density_g_per_cm3": 6.07, "volume_Å3_per_atom": 15.24, "magnetic_order": "none", "dimensions_of_bonding": 3, "is_polar": false, "nearest_neighbours_Å": {"Ti–N": 2.11, "Ti–B": 2.17, "Ti–In": 3.01}, "neighbours": {"Ti1": "3 B at 2.17 Å, 9 Ti (3 at 2.99 and 6 at 3.16 Å) and 3 In at 3.04 Å", "Ti2": "3 N at 2.11 Å, 9 Ti (3 at 2.80 and 6 at 3.16 Å) and 3 In at 3.01 Å", "In": "6 Ti (3 at 3.01 and 3 at 3.04 Å) and 6 In at 3.16 Å [anticuboctahedron]", "B": "6 Ti at 2.17 Å [BTi₆ octahedron, angles 87 to 93°]", "N": "6 Ti at 2.11 Å [NTi₆ octahedron, angles 83 to 97°]"}, "lowest_mixture_of_other_formulas": [{"formula": "Ti2InN", "space_group": "P6_3/mmc", "share_of_atoms": 0.417, "formation_energy_eV_per_atom": -1.21, "structure_is_from": "the Materials Project"}, {"formula": "Ti2InB2", "space_group": "P-6m2", "share_of_atoms": 0.312, "formation_energy_eV_per_atom": -0.798, "structure_is_from": "our own calculations"}, {"formula": "Ti6In2N", "space_group": "P-3m1", "share_of_atoms": 0.188, "formation_energy_eV_per_atom": -0.662, "structure_is_by_analogy": true}, {"formula": "TiIn", "space_group": "P4/mmm", "share_of_atoms": 0.083, "formation_energy_eV_per_atom": -0.263, "structure_is_from": "the Materials Project"}], "energy_above_that_mixture_meV_per_atom": 67}, "structure": {"cell": {"a": 3.156, "c": 14.138}, "sites": [["Ti", "2d", "1/3", "2/3", 0.0838], ["Ti", "2d", "1/3", "2/3", 0.4248], ["In", "2d", "1/3", "2/3", 0.7445], ["B", "1a", 0, 0, 0], ["N", "1b", 0, 0, 0.5]], "relaxed_in": "r²SCAN", "before_relaxation": {"source": "a calculated one from the Open Quantum Materials Database", "space_group": "P-3m1", "cell": {"a": 3.168, "c": 14.144}, "sites": [["Ti", "2d", "1/3", "2/3", 0.0836], ["Ti", "2d", "1/3", "2/3", 0.4254], ["In", "2d", "1/3", "2/3", 0.7448], ["B", "1a", 0, 0, 0], ["N", "1b", 0, 0, 0.5]]}}, "notes_on_the_results": {"notes": ["Through its 3 N, Ti2 shares edges with 3 Ti, and corners with 9 Ti (Ti–N–Ti 97 to 180°). That count leaves out In and B.", "The formation energy is relative to ω-Ti (lower in r²SCAN than its usual form), tetragonal In, α-rhombohedral B and N₂ molecules.", "No lower state came from starting with parallel spins."]}, "run_times": {"relaxation_and_ground_state": ["The learned potential PET-MAD, first guess at the structure, which DFT may not use (8 atoms): 14 s on 4 vCPUs (AMD EPYC).", "r²SCAN single point, 5 runs (8 atoms): from 7 s (288 k-points, spin-polarised, light settings) to 16 s (98 k-points, spin-polarised) on 4 vCPUs (AMD EPYC), summing to 54 s.", "r²SCAN relaxation (8 atoms, 432 k-points, 5 steps): 11 s on 16 vCPUs (AMD EPYC).", "r²SCAN single point with band energies (8 atoms, 441 k-points, bands at 192 k-points): 8 s on 16 vCPUs (AMD EPYC).", "Together these used 9.6 vCPU-minutes."]}}